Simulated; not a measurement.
{"formula": "Fr2NaSbCl6", "space_group": "Fm-3m", "property": "electric field gradients and quadrupole couplings", "method": {"name": "r²SCAN+rVV10", "program": "dft", "known_error": "In our tests on 74 crystals, 83 quadrupole couplings of various elements lay typically 10% from the measured ones, and within 25% four times in five, though small ones can be far off."}, "notes": ["The gradients are for atoms at rest. Vzz is the tensor's principal value of largest size. A coupling is the size of eQVzz/h, for the isotope's tabulated quadrupole moment Q (Stone, IAEA, INDC(NDS)-0833, 2021).", "Spin–orbit coupling is left out, which can move the gradients at and beside Sb. In our tests it moved some heavy elements' by next to nothing, and Bi's in Bi₂Se₃ by over half.", "The remaining notes are on the crystal's structure and ground state.", "Nearly all the compounds of Fr from which the hull is built are copies of like elements' compounds, so a missing competing phase is likelier than usual.", "The gap of a halide in r²SCAN+rVV10 is typically 25 to 35% too narrow, by our tests."], "values": {"sites": {"Fr": {"Vzz_1e21_V_per_m2": 0.0}, "Na": {"Vzz_1e21_V_per_m2": 0.0}, "Sb": {"Vzz_1e21_V_per_m2": 0.0}, "Cl": {"Vzz_1e21_V_per_m2": 10.3, "asymmetry": 0.0, "Vzz_axis": "along ⟨100⟩ (along its bonds to Na and Sb)", "isotope": "35Cl", "quadrupole_coupling_size_MHz": 20.3, "highest_NQR_line_MHz": 10.2}}}, "structure": {"cell": {"a": 10.735}, "sites": [["Fr", "8c", 0.25, 0.25, 0.25], ["Na", "4a", 0, 0, 0], ["Sb", "4b", 0.5, 0.5, 0.5], ["Cl", "24e", 0.2536, 0, 0]], "relaxed_in": "r²SCAN+rVV10", "starting_structure": "a guess, made by putting other elements into another crystal's structure, with its cell estimated from like compounds, by learned potentials and a fit to DFT's volumes"}, "ground_state": {"method": "r²SCAN+rVV10", "program": "dft", "energy_above_hull_meV_per_atom": 0, "magnetic_order": "none"}, "notes_on_the_results": {"notes": ["Among the atoms of Cl, Vzz lies along 3 different directions.", "By Löwdin's projections, Cl's p orbital along the axis of Vzz holds 1.72 electrons, and the two across it 1.94 each on average. These counts move charge from anions to cations, so they compare only between sites with like neighbours, and to about 0.03 electron. In our tests such counts followed large changes of a gradient, but not always those of about 10%."]}, "run_times": {"this_property": ["r²SCAN+rVV10 single point with electric field gradients (10 atoms, 5×5×5 k-mesh): 20 s on 4 vCPUs (Intel Xeon).", "r²SCAN+rVV10 single point (10 atoms, 5×5×5 k-mesh): 23 s on 4 vCPUs (Intel Xeon).", "Together these used 2.9 vCPU-minutes."]}}